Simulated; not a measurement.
{"material": "amorphous La₂Si₂O₇", "nominal_atomic_percent": {"La": 18.18, "O": 63.64, "Si": 18.18}, "how_its_cells_were_made": "The learned potential PET-MAD-S 1.6 cooled 6 melts of about 99 atoms (starting temperature 3800 to 4200 K) at 85 to 92 K/ps, with its pressure corrected to DFT's, to 45% of their starting temperature, and then to 300 K in a few ps. VASP, in r²SCAN+rVV10 without spin, then relaxed each glass's atoms and volume at 0 K. Springs kept the hot anions from pairing. So fast a quench leaves more disorder than a real glass has, and the composition may really crystallise or unmix.", "cell": "Number 3 of 6. One cell's values scatter about the glass's.", "atoms_in_the_cell": {"La": 18, "O": 63, "Si": 18}, "structure": {"method": "A learned potential's quench, last relaxed in r²SCAN+rVV10 by our DFT code.", "cubic_cell_side_angstrom": 11.277, "positions_angstrom": {"La": [[3.05, 5.25, 2.82], [7.61, 6.08, 8.85], [0.25, 1.97, 1.63], [7.72, 0.92, 5.23], [2.37, 0.04, 9.45], [0.69, 8.14, 0.61], [2.24, 6.84, 8.92], [5.2, 10.07, 7.55], [9.14, 11.13, 9.22], [2.47, 8.16, 5.2], [7.24, 4.67, 4.98], [8.23, 7.56, 1.55], [10.77, 10.21, 3.42], [4.39, 8.12, 1.03], [7.78, 3.68, 0.57], [10.63, 5.52, 6.37], [8.3, 8.59, 6.0], [5.34, 2.88, 8.36]], "O": [[9.92, 3.62, 1.85], [1.17, 10.08, 5.12], [10.0, 8.82, 1.59], [8.11, 5.38, 2.52], [5.07, 1.43, 3.76], [0.2, 10.53, 7.61], [6.83, 10.42, 6.12], [6.81, 0.36, 2.06], [5.16, 9.62, 10.53], [8.42, 6.25, 6.49], [7.01, 7.8, 10.8], [0.42, 6.21, 10.53], [8.62, 3.16, 6.33], [5.93, 6.82, 5.26], [1.39, 2.55, 8.77], [0.99, 3.38, 6.19], [5.64, 2.49, 5.98], [9.61, 8.88, 8.13], [2.48, 9.78, 0.03], [9.25, 10.57, 5.06], [1.23, 5.07, 8.01], [2.69, 9.99, 7.29], [4.85, 5.38, 1.25], [1.08, 6.12, 4.51], [4.87, 4.17, 4.11], [6.14, 4.62, 10.35], [5.88, 5.19, 7.26], [4.07, 7.29, 3.46], [0.08, 1.09, 10.41], [10.09, 2.19, 8.39], [8.15, 1.39, 11.15], [10.69, 6.11, 2.41], [3.85, 3.53, 10.75], [7.23, 2.73, 2.98], [4.07, 6.23, 10.12], [3.72, 6.91, 6.93], [1.71, 1.02, 6.39], [0.61, 7.8, 7.08], [7.84, 1.19, 7.8], [9.92, 5.48, 8.67], [2.54, 3.13, 1.72], [3.13, 0.98, 0.41], [7.25, 9.92, 9.01], [4.68, 9.06, 5.2], [2.51, 6.9, 1.21], [0.74, 8.86, 9.47], [3.41, 3.62, 7.47], [9.71, 4.59, 4.38], [4.31, 0.77, 8.66], [2.98, 2.55, 4.75], [0.51, 1.78, 4.02], [1.28, 11.13, 1.92], [7.84, 3.58, 8.91], [10.08, 7.65, 4.52], [6.15, 7.77, 7.66], [7.83, 10.12, 0.23], [6.52, 8.29, 3.13], [9.07, 5.62, 11.07], [9.49, 0.39, 1.89], [0.95, 8.24, 3.11], [3.85, 10.15, 2.19], [5.22, 2.36, 1.27], [10.84, 3.69, 10.46]], "Si": [[8.12, 0.27, 1.06], [4.6, 2.71, 4.74], [0.02, 7.03, 3.65], [1.49, 2.14, 5.22], [2.74, 10.81, 1.29], [5.35, 7.99, 4.2], [11.23, 2.43, 9.52], [4.7, 5.02, 10.97], [1.85, 3.65, 7.6], [5.32, 6.64, 6.83], [10.43, 5.3, 10.19], [6.06, 1.73, 2.53], [3.67, 2.51, 0.75], [11.23, 8.9, 8.06], [9.64, 4.87, 2.82], [6.73, 9.37, 10.43], [8.58, 2.65, 7.85], [1.44, 10.73, 6.53]]}}, "density": {"method": "The volume that VASP's r²SCAN+rVV10 gave after the learned potential's quench.", "known_error": "It was 4% from the measured density (root mean square) in 45 oxide glasses and dense films.", "g_per_cm3": 4.65}, "thermal_conductivity": {"method": "Calculated by the harmonic theory of Allen and Feldman, in r²SCAN+rVV10 without spin, by our plane-wave PAW DFT code. That relaxed the cell's atoms again at its volume, to 0.003 eV/Å, and found its force constants by perturbation theory, at 500 eV and Γ. They were interpolated to 4×4×4 wavevectors, with the long-ranged forces of the Born charges. A mode's diffusivity sums its couplings to the others by the heat flux, and we gave that sum's delta function a Gaussian's standard deviation of 1.1 meV, which is four spacings of the lower half of the modes. The modes have Bose–Einstein statistics, and the structure is frozen at every temperature. Anharmonicity, the long free paths of sound waves, any electrons' heat and a film's interfaces are left out.", "known_error": "It usually reads low, and it failed its check on films. For about 55 bulk oxide glasses at room temperature, it gave a median 0.8 of the measured value, and 0.65 to 1.1 for eight in ten. About a quarter of those were measured as diffusivities, which we multiplied by our own heat capacities. For 19 oxide and nitride films the median was 0.8 too, but that range was 0.5 to 1.6, and it predicted the changes between one laboratory's films no better than assuming none. In–Zn and In–Ga–Zn oxides read 0.45 to 0.75, and no oxide of Hf or Zr could be checked. Other temperatures are nearly unchecked, and the cold values can be much lower still, as Si₃N₄'s was at 100 K.", "at_300_k_w_per_m_k": 0.612, "along_x_y_and_z_at_300_k_w_per_m_k": [0.659, 0.604, 0.573], "by_temperature_w_per_m_k": {"100 K": 0.353, "150 K": 0.456, "200 K": 0.526, "250 K": 0.576, "300 K": 0.612, "400 K": 0.66, "500 K": 0.689, "600 K": 0.707}}, "dielectric_response": {"method": "Perturbation theory in r²SCAN+rVV10 by our DFT code, on a shifted 2×2×2 mesh, with the ions' part from the harmonic modes at Γ. One soft mode can dominate that part in a cell.", "known_error": "These weren't themselves checked against measurements. In 356 oxide cells both constants were a median 2% above those of a method in VASP, whose static constant erred by about 25% against measured oxides. That one was 1.6 to 1.8 times too high for five of nine films with much La or Zr, and only 0.4 to 0.6 of the four highest measured constants, those of Nb₂O₅, SrTa₂O₆, LaLuO₃ and a bismuth borate.", "electronic_dielectric_constant": 3.28, "static_dielectric_constant": 15.3, "mean_born_charges_e": {"La": 4.02, "O": -2.06, "Si": 3.18}}, "run_times": ["r²SCAN+rVV10 relaxation, perturbation theory with a field and Allen–Feldman sums in our DFT code (99 atoms): 574 s on 16 vCPUs (AMD EPYC)."]}